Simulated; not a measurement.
{"formula": "Li2CdSb", "space_group": "Fm-3m", "property": "electron–phonon coupling and superconductivity", "method": {"name": "An attempt at harmonic phonons and their coupling to the electrons by linear response in r²SCAN, without spin–orbit coupling", "program": "dft", "known_error": "In our tests, several metals that have been made had an imaginary phonon in PBEsol, and of the 48 that didn't, three had one in r²SCAN."}, "structure": {"cell": {"a": 6.766}, "sites": [["Li", "8c", 0.25, 0.25, 0.25], ["Cd", "4a", 0, 0, 0], ["Sb", "4b", 0.5, 0.5, 0.5]], "relaxed_in": "r²SCAN", "starting_structure": "a calculated one from the Materials Project"}, "values": {"electron_phonon_coupling_lambda": null, "superconducting_temperature_K": null}, "ground_state": {"method": "r²SCAN", "program": "dft", "energy_above_hull_meV_per_atom": 112, "magnetic_order": "none"}, "notes_on_the_results": {"notes": ["No value is given. In r²SCAN it has an imaginary harmonic phonon, of 4.0i meV at q = (1, 0, 0) in the reciprocal axes of the cell that is given. The crystal may distort, or be held by its atoms' own motion, or the functional may be wrong. A mode this small can also come from too few k-points. Over the two modes of that frequency, Li has 60% of the atoms' mean square displacement, Cd 25% and Sb 15%. Of the mean square motion between Li and its nearest neighbours (Cd and Sb), 1% is along the bonds and the rest across them. There were 2 runs, in which the phonons' mesh, the k-points and the Fermi surface's mesh stood for supercells of the following widths. At 14, 43 and 115 Å, some phonons came out imaginary between the calculated wavevectors. At 19, 38 and 134 Å, a calculated phonon was imaginary, at 4.0i meV."]}, "run_times": {"this_property": ["r²SCAN single point (4 atoms, 5×5×5 k-mesh): 6 s on 4 vCPUs (Intel Xeon).", "r²SCAN relaxation, 2 runs (4 atoms, 4 steps): 9 s (8×8×8 k-mesh) and 16 s (14×14×14 k-mesh) on 4 vCPUs (Intel Xeon).", "r²SCAN DFPT electron–phonon coupling with its ground state, Boltzmann resistivity and Eliashberg equations, completed despite an imaginary phonon (4 atoms, 9×9×9 k-mesh, 3×3×3 q-mesh, 24×24×24 fine k- and q-mesh): 2.2 min on 16 vCPUs (Intel Xeon).", "r²SCAN DFPT electron–phonon coupling with its ground state, Boltzmann resistivity and Eliashberg equations, stopped early after an imaginary phonon (4 atoms, 8×8×8 k-mesh, 4×4×4 q-mesh): 52 s on 16 vCPUs (Intel Xeon).", "Together these used 51 vCPU-minutes."]}}